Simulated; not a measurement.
{"material": "Ir(111) on WO₃(010) (monoclinic tungsten trioxide structure)", "family": "metal films on oxides and halides", "design": {"metal": "Ir(111)", "substrate": "WO3(010)"}, "interface": "Ir(111) on WO₃(010) (monoclinic tungsten trioxide structure)", "metal_structure": "fcc", "model": "A clean film on a clean face, at 0 K. It is strained to a common cell with at least six of its atoms to a layer, and never to a smaller one or a multiple of that, even where the two lattices match, so it usually meets the face at many different sites. The work of adhesion is the work to part them, or twice the metal's surface energy if that is less. The contact angle follows from it by the Young–Dupré equation.", "method": "r²SCAN+rVV10 with PAW at 450 eV, in the DFT code. The learned potential PET-MAD searched for the face's reconstruction and the film's placing, and DFT relaxed the lowest that it found, with the ceramic's lower half held and the film's outer layers rigid. There is no dipole correction. Each material's crystal and surface energy, and an insulator's band edges, were calculated once beforehand, and aren't among this design's timed runs.", "check_against_measurements": {"summary": "The work of adhesion was compared with published wetting, mostly read at second hand (Harding 1970, Ogino 1973, Li 1992, Gladkikh 2015, and others). Nearly all is of liquid drops, whose works were divided by 0.78, the median ratio of the liquids' measured tensions to the calculated surface energies. On 46 pairs, changes were 0.73 J/m² off, against 0.84 for predicting none, but changes of substrate alone were no better than predicting none, and Fe, Co and Ni on silica came out about 1 J/m² too low. So the least change is supported only for a change of metal. A single contact angle, fitted to all pairs, does better, at 0.60. Pairs that reacted in the laboratory were left out, though some are allowed here, such as Ti on MgO. The angle was not scored, and the height and the barrier are unchecked. Three pairs that were found later, on Y₂O₃ and BaTiO₃, were missed by 0.4 to 0.6 J/m², and leave those figures nearly as they are. Only 16 of the listed crystals were compared, so the rest are unchecked, as are films of Sb, Bi and compounds.", "properties": {"work of adhesion": {"bar": "missed, with an error in a change of 0.73 J/m² where at most 0.45 was allowed, and 73% of signs right where 80% were needed", "least_change_taken_as_resolved": "0.8 J/m²"}}, "failed": {"a work of adhesion's change between two substrates": "an error in a change of 0.68 J/m², against a bar of 0.45 and 0.60 for predicting no change"}}, "warnings": ["A barrier below about 1 eV may be no barrier at all, since r²SCAN's Fermi level stops near its own conduction edge, which lies up to 0.8 eV below HSE06's.", "There is no Hubbard U, and no spin unless the metal is a magnet, so electrons that pass to the oxide's cations are poorly described."], "work_of_adhesion_J_per_m2": 0.72, "work_to_part_J_per_m2": 0.72, "work_to_part_before_sides_relax_J_per_m2": 0.96, "work_to_part_by_PET_MAD_J_per_m2": 0.45, "given_back_as_sides_relax_J_per_m2": {"film": 0.04, "ceramic": 0.21}, "contact_angle_degrees": 139, "metal_surface_energy_J_per_m2": 2.91, "ceramic_surface_energy_mean_of_both_faces_J_per_m2": 0.78, "first_layer_above_highest_ceramic_atom_angstrom": 1.96, "first_layer_to_nearest_ceramic_atom": {"Ir–O": {"least_angstrom": 1.99, "mean_angstrom": 3.05, "film_atoms": 17, "film_atoms_near_the_least": 4, "near_means_within_angstrom": 0.35}, "Ir–W": {"least_angstrom": 3.72, "mean_angstrom": 4.22, "film_atoms": 17, "film_atoms_near_the_least": 4, "near_means_within_angstrom": 0.35}}, "in_the_top_angstrom_of_a_cell_of_the_bare_face": "2 O", "area_angstrom2": 110.9, "film_principal_strains": [0.0171, 0.0071], "angle_as_laid_between_film_shortest_in_plane_bond_and_face_shortest_repeat_degrees": 19.1, "k_mesh": [4, 2, 1], "electron_barrier_with_HSE06_edges_eV": 0.1, "ceramic_HSE06_gap_on_its_mesh_eV": 3.1, "barrier_range_over_the_middle_atoms_eV": 0.49, "barrier_definition": "The bulk's HSE06 conduction edge, lined up on the electrostatic potential at the slab's middle atoms, less the slab's r²SCAN+rVV10 Fermi level. The range is the span of those atoms' line-ups. That span is between single sites of a thin, relaxed slab, and isn't the mean's error. In 173 test designs the innermost atoms alone moved the mean by at most about 0.25 eV.", "bulk_HSE06_and_r2SCAN_edges_seconds_on_16_CPUs": 1172, "crystals": ["WO₃ is indexed in P21/c, with a = 7.277 Å, b = 7.432 Å, c = 10.402 Å, β = 132.9°, as DFT relaxed it. It started from the Crystallography Open Database's entry 2106382, which PET-MAD relaxed first."], "structure_relaxed_by_PET_MAD": {"cell_angstrom": [[-4.955, 5.329, 0.0], [-10.892, -10.657, 0.0], [0.0, 0.0, 35.355]], "elements": ["O", "O", "O", "O", "O", "O", "O", "O", "O", "O", "W", "W", "O", "O", "W", "W", "W", "W", "O", "O", "W", "W", "O", "O", "O", "O", "O", "O", "O", "O", "O", "O", "O", "O", "O", "O", "O", "O", "O", "O", "O", "O", "W", "W", "O", "O", "W", "W", "W", "W", "O", "O", "W", "W", "O", "O", "O", "O", "O", "O", "O", "O", "O", "O", "O", "O", "O", "O", "O", "O", "O", "O", "O", "O", "W", "W", "O", "O", "W", "W", "W", "W", "O", "O", "W", "W", "O", "O", "O", "O", "O", "O", "O", "O", "O", "O", "O", "O", "O", "O", "O", "O", "O", "O", "O", "O", "W", "W", "O", "O", "W", "W", "W", "W", "O", "O", "W", "W", "O", "O", "O", "O", "O", "O", "O", "O", "O", "O", "Ir", "Ir", "Ir", "Ir", "Ir", "Ir", "Ir", "Ir", "Ir", "Ir", "Ir", "Ir", "Ir", "Ir", "Ir", "Ir", "Ir", "Ir", "Ir", "Ir", "Ir", "Ir", "Ir", "Ir", "Ir", "Ir", "Ir", "Ir", "Ir", "Ir", "Ir", "Ir", "Ir", "Ir", "Ir", "Ir", "Ir", "Ir", "Ir", "Ir", "Ir", "Ir", "Ir", "Ir", "Ir", "Ir", "Ir", "Ir", "Ir", "Ir", "Ir", "Ir", "Ir", "Ir", "Ir", "Ir", "Ir", "Ir", "Ir", "Ir", "Ir", "Ir", "Ir", "Ir", "Ir", "Ir", "Ir", "Ir"], "positions_angstrom": [[-7.886, 0.267, 5.506], [-13.332, -5.062, 5.506], [-4.631, 2.788, 5.5], [-10.078, -2.541, 5.5], [-6.612, -3.973, 7.449], [-12.058, -9.302, 7.449], [-1.372, -1.205, 7.168], [-6.818, -6.534, 7.168], [-6.393, -1.299, 7.172], [-11.839, -6.628, 7.172], [-2.588, -0.074, 7.977], [-8.034, -5.403, 7.977], [-6.269, 1.454, 7.33], [-11.715, -3.875, 7.33], [-5.461, -2.696, 7.947], [-10.907, -8.024, 7.947], [-4.825, 2.874, 7.171], [-10.271, -2.454, 7.171], [-3.939, -1.248, 7.955], [-9.386, -6.576, 7.955], [-7.607, 0.231, 7.167], [-13.053, -5.098, 7.167], [-3.675, 1.396, 7.634], [-9.122, -3.933, 7.634], [-3.988, -3.794, 7.674], [-9.434, -9.123, 7.674], [-14.489, -6.492, 7.599], [-9.043, -1.163, 7.599], [-5.77, -2.612, 9.642], [-11.216, -7.94, 9.642], [-2.152, -0.018, 9.65], [-7.598, -5.347, 9.65], [-7.35, 0.025, 9.49], [-12.796, -5.304, 9.49], [-5.255, 2.887, 9.48], [-10.701, -2.441, 9.48], [-4.104, -1.154, 11.272], [-9.55, -6.483, 11.272], [-3.635, 1.543, 11.218], [-9.081, -3.785, 11.218], [-3.922, -3.795, 11.185], [-9.368, -9.124, 11.185], [-2.76, -0.066, 11.748], [-8.206, -5.394, 11.748], [-9.214, -1.071, 11.279], [-14.661, -6.399, 11.279], [-5.391, -2.744, 11.793], [-10.837, -8.072, 11.793], [-4.925, 2.899, 11.188], [-10.371, -2.43, 11.188], [-11.989, -9.434, 11.836], [-6.543, -4.106, 11.836], [-7.568, 0.192, 11.204], [-13.015, -5.136, 11.204], [-6.404, 3.903, 11.801], [-11.85, -1.425, 11.801], [-6.691, -1.37, 11.801], [-12.137, -6.699, 11.801], [-6.222, 1.307, 11.624], [-11.668, -4.022, 11.624], [-4.888, -2.607, 13.429], [-10.335, -7.936, 13.429], [-2.996, 0.11, 13.436], [-8.442, -5.219, 13.436], [-8.197, 0.11, 13.567], [-13.643, -5.219, 13.567], [-4.643, 2.722, 13.574], [-10.089, -2.607, 13.574], [-6.476, -4.036, 15.279], [-11.924, -9.381, 15.313], [-1.519, -1.392, 15.219], [-6.98, -6.704, 15.153], [-6.634, -1.458, 15.152], [-12.101, -6.786, 15.198], [-2.382, 0.198, 15.737], [-7.836, -5.113, 15.686], [-6.299, 1.204, 15.184], [-11.755, -4.116, 15.172], [-5.146, -2.463, 15.713], [-10.606, -7.785, 15.744], [-5.162, 2.58, 15.198], [-10.626, -2.735, 15.192], [-4.019, -1.092, 15.723], [-9.486, -6.418, 15.739], [-7.946, -0.105, 15.238], [-13.401, -5.42, 15.242], [-3.681, 1.512, 15.804], [-9.149, -3.809, 15.811], [-3.871, -3.814, 15.787], [-9.336, -9.126, 15.761], [-14.75, -6.502, 15.732], [-9.304, -1.175, 15.724], [-5.531, -2.496, 17.458], [-10.983, -7.851, 17.496], [-2.127, 0.068, 17.502], [-7.565, -5.275, 17.437], [-7.304, -0.163, 17.346], [-12.8, -5.294, 17.343], [-5.515, 2.658, 17.359], [-11.059, -2.538, 17.336], [-3.865, -1.137, 19.131], [-9.349, -6.437, 19.072], [-3.683, 1.573, 19.326], [-9.15, -3.738, 19.009], [-8.823, 1.42, 19.063], [-14.287, -3.865, 19.372], [-2.378, 0.198, 19.591], [-7.876, -5.066, 19.516], [-9.173, -1.212, 19.162], [-14.629, -6.524, 19.004], [-5.038, -2.47, 19.51], [-10.527, -7.716, 19.554], [-5.206, 2.592, 19.048], [-10.674, -2.664, 19.006], [-11.933, -9.24, 19.706], [-6.488, -3.913, 19.587], [-7.761, -0.106, 19.004], [-13.262, -5.377, 19.003], [-6.155, 3.988, 19.745], [-11.694, -1.297, 19.758], [-6.545, -1.267, 19.8], [-12.075, -6.557, 19.746], [-6.337, 1.292, 19.583], [-11.742, -3.99, 19.57], [-4.67, -2.651, 21.225], [-10.278, -7.537, 21.29], [-2.756, -0.047, 21.298], [-8.39, -5.004, 21.205], [-4.381, -2.882, 23.218], [-7.122, -2.541, 23.329], [-8.692, -4.778, 23.207], [-10.364, -7.017, 23.245], [-11.97, -9.168, 23.356], [-2.712, -0.656, 23.243], [-8.197, -0.08, 23.31], [-9.825, -2.247, 23.307], [-11.476, -4.453, 23.303], [-13.114, -6.659, 23.304], [-14.761, -8.798, 23.323], [-5.516, -0.345, 23.33], [-5.954, -5.12, 23.333], [-7.553, -7.326, 23.335], [-14.166, -4.2, 23.328], [-15.807, -6.343, 23.313], [-6.544, 2.116, 23.305], [-2.919, -2.239, 25.399], [-5.634, -1.959, 25.472], [-7.28, -4.157, 25.46], [-8.911, -6.339, 25.435], [-10.522, -8.542, 25.487], [-12.175, -10.747, 25.475], [-6.75, 0.563, 25.492], [-8.375, -1.635, 25.497], [-9.973, -3.856, 25.432], [-11.601, -6.05, 25.436], [-13.267, -8.223, 25.493], [-4.01, 0.241, 25.475], [-4.519, -4.428, 25.457], [-11.109, -1.334, 25.498], [-12.73, -3.529, 25.495], [-14.361, -5.714, 25.492], [-16.007, -7.907, 25.488], [-1.441, -1.645, 27.641], [-4.18, -1.332, 27.641], [-5.811, -3.526, 27.641], [-7.441, -5.72, 27.641], [-9.072, -7.914, 27.641], [-10.703, -10.108, 27.641], [-5.288, 1.176, 27.641], [-6.919, -1.018, 27.641], [-8.55, -3.212, 27.641], [-10.18, -5.407, 27.641], [-11.811, -7.601, 27.641], [-13.442, -9.795, 27.641], [-8.027, 1.489, 27.641], [-9.658, -0.705, 27.641], [-11.288, -2.899, 27.641], [-12.919, -5.093, 27.641], [-14.55, -7.287, 27.641], [-4.354, -2.899, 29.855], [-7.093, -2.586, 29.855], [-8.724, -4.78, 29.855], [-10.354, -6.974, 29.855], [-11.985, -9.168, 29.855], [-2.723, -0.705, 29.855], [-8.201, -0.078, 29.855], [-9.832, -2.272, 29.855], [-11.463, -4.466, 29.855], [-13.093, -6.66, 29.855], [-14.724, -8.855, 29.855], [-5.462, -0.392, 29.855], [-5.985, -5.093, 29.855], [-7.615, -7.287, 29.855], [-14.202, -4.153, 29.855], [-15.832, -6.347, 29.855], [-6.57, 2.116, 29.855]]}, "structure_relaxed_by_DFT": {"cell_angstrom": [[-4.955, 5.329, 0.0], [-10.892, -10.657, 0.0], [0.0, 0.0, 35.355]], "elements": ["O", "O", "O", "O", "O", "O", "O", "O", "O", "O", "W", "W", "O", "O", "W", "W", "W", "W", "O", "O", "W", "W", "O", "O", "O", "O", "O", "O", "O", "O", "O", "O", "O", "O", "O", "O", "O", "O", "O", "O", "O", "O", "W", "W", "O", "O", "W", "W", "W", "W", "O", "O", "W", "W", "O", "O", "O", "O", "O", "O", "O", "O", "O", "O", "O", "O", "O", "O", "O", "O", "O", "O", "O", "O", "W", "W", "O", "O", "W", "W", "W", "W", "O", "O", "W", "W", "O", "O", "O", "O", "O", "O", "O", "O", "O", "O", "O", "O", "O", "O", "O", "O", "O", "O", "O", "O", "W", "W", "O", "O", "W", "W", "W", "W", "O", "O", "W", "W", "O", "O", "O", "O", "O", "O", "O", "O", "O", "O", "Ir", "Ir", "Ir", "Ir", "Ir", "Ir", "Ir", "Ir", "Ir", "Ir", "Ir", "Ir", "Ir", "Ir", "Ir", "Ir", "Ir", "Ir", "Ir", "Ir", "Ir", "Ir", "Ir", "Ir", "Ir", "Ir", "Ir", "Ir", "Ir", "Ir", "Ir", "Ir", "Ir", "Ir", "Ir", "Ir", "Ir", "Ir", "Ir", "Ir", "Ir", "Ir", "Ir", "Ir", "Ir", "Ir", "Ir", "Ir", "Ir", "Ir", "Ir", "Ir", "Ir", "Ir", "Ir", "Ir", "Ir", "Ir", "Ir", "Ir", "Ir", "Ir", "Ir", "Ir", "Ir", "Ir", "Ir", "Ir"], "positions_angstrom": [[-7.886, 0.267, 5.506], [-13.332, -5.062, 5.506], [-4.631, 2.788, 5.5], [-10.078, -2.541, 5.5], [-6.612, -3.973, 7.449], [-12.058, -9.302, 7.449], [-1.372, -1.205, 7.168], [-6.818, -6.534, 7.168], [-6.393, -1.299, 7.172], [-11.839, -6.628, 7.172], [-2.588, -0.074, 7.977], [-8.034, -5.403, 7.977], [-6.269, 1.454, 7.33], [-11.715, -3.875, 7.33], [-5.461, -2.696, 7.947], [-10.907, -8.024, 7.947], [-4.825, 2.874, 7.171], [-10.271, -2.454, 7.171], [-3.939, -1.248, 7.955], [-9.386, -6.576, 7.955], [-7.607, 0.231, 7.167], [-13.053, -5.098, 7.167], [-3.675, 1.396, 7.634], [-9.122, -3.933, 7.634], [-3.988, -3.794, 7.674], [-9.434, -9.123, 7.674], [-14.489, -6.492, 7.599], [-9.043, -1.163, 7.599], [-5.77, -2.612, 9.642], [-11.216, -7.94, 9.642], [-2.152, -0.018, 9.65], [-7.598, -5.347, 9.65], [-7.35, 0.025, 9.49], [-12.796, -5.304, 9.49], [-5.255, 2.887, 9.48], [-10.701, -2.441, 9.48], [-4.104, -1.154, 11.272], [-9.55, -6.483, 11.272], [-3.635, 1.543, 11.218], [-9.081, -3.785, 11.218], [-3.922, -3.795, 11.185], [-9.368, -9.124, 11.185], [-2.76, -0.066, 11.748], [-8.206, -5.394, 11.748], [-9.214, -1.071, 11.279], [-14.661, -6.399, 11.279], [-5.391, -2.744, 11.793], [-10.837, -8.072, 11.793], [-4.925, 2.899, 11.188], [-10.371, -2.43, 11.188], [-11.989, -9.434, 11.836], [-6.543, -4.106, 11.836], [-7.568, 0.192, 11.204], [-13.015, -5.136, 11.204], [-6.404, 3.903, 11.801], [-11.85, -1.425, 11.801], [-6.691, -1.37, 11.801], [-12.137, -6.699, 11.801], [-6.222, 1.307, 11.624], [-11.668, -4.022, 11.624], [-4.888, -2.607, 13.429], [-10.335, -7.936, 13.429], [-2.996, 0.11, 13.436], [-8.442, -5.219, 13.436], [-8.197, 0.11, 13.567], [-13.643, -5.219, 13.567], [-4.643, 2.722, 13.574], [-10.089, -2.607, 13.574], [-6.472, -4.036, 15.284], [-11.918, -9.378, 15.317], [-1.506, -1.388, 15.196], [-6.968, -6.703, 15.138], [-6.643, -1.45, 15.141], [-12.106, -6.776, 15.186], [-2.37, 0.183, 15.756], [-7.824, -5.131, 15.712], [-6.298, 1.204, 15.179], [-11.753, -4.112, 15.171], [-5.172, -2.454, 15.741], [-10.63, -7.776, 15.773], [-5.146, 2.578, 15.207], [-10.607, -2.736, 15.204], [-4.017, -1.09, 15.734], [-9.483, -6.414, 15.749], [-7.951, -0.085, 15.248], [-13.406, -5.4, 15.251], [-3.664, 1.514, 15.791], [-9.131, -3.805, 15.803], [-3.884, -3.805, 15.784], [-9.348, -9.117, 15.757], [-14.755, -6.496, 15.72], [-9.312, -1.168, 15.706], [-5.564, -2.492, 17.464], [-11.01, -7.847, 17.503], [-2.107, 0.059, 17.502], [-7.543, -5.286, 17.443], [-7.353, -0.172, 17.337], [-12.834, -5.307, 17.33], [-5.478, 2.68, 17.328], [-11.009, -2.512, 17.324], [-3.871, -1.15, 19.117], [-9.354, -6.453, 19.067], [-3.692, 1.538, 19.318], [-9.16, -3.769, 18.992], [-8.847, 1.408, 19.065], [-14.298, -3.871, 19.392], [-2.392, 0.177, 19.613], [-7.893, -5.085, 19.548], [-9.171, -1.229, 19.196], [-14.63, -6.534, 19.014], [-5.05, -2.479, 19.544], [-10.54, -7.73, 19.593], [-5.179, 2.611, 19.025], [-10.65, -2.648, 19.007], [-11.937, -9.248, 19.734], [-6.499, -3.919, 19.609], [-7.755, -0.094, 19.015], [-13.254, -5.366, 19.009], [-6.182, 3.966, 19.727], [-11.725, -1.308, 19.757], [-6.532, -1.269, 19.799], [-12.076, -6.562, 19.741], [-6.336, 1.292, 19.503], [-11.749, -3.99, 19.51], [-4.651, -2.649, 21.241], [-10.286, -7.499, 21.308], [-2.756, -0.096, 21.306], [-8.418, -4.994, 21.221], [-4.38, -2.883, 23.207], [-7.122, -2.536, 23.285], [-8.699, -4.771, 23.196], [-10.358, -7.002, 23.236], [-11.98, -9.154, 23.313], [-2.718, -0.645, 23.231], [-8.196, -0.067, 23.265], [-9.827, -2.243, 23.263], [-11.476, -4.444, 23.265], [-13.11, -6.644, 23.27], [-14.751, -8.794, 23.289], [-5.508, -0.34, 23.289], [-5.958, -5.113, 23.288], [-7.558, -7.311, 23.29], [-14.169, -4.183, 23.291], [-15.807, -6.336, 23.274], [-6.545, 2.126, 23.266], [-2.913, -2.238, 25.375], [-5.63, -1.949, 25.423], [-7.268, -4.144, 25.41], [-8.898, -6.338, 25.396], [-10.52, -8.538, 25.44], [-12.168, -10.731, 25.428], [-6.748, 0.571, 25.438], [-8.372, -1.632, 25.439], [-9.979, -3.848, 25.393], [-11.605, -6.039, 25.401], [-13.26, -8.218, 25.436], [-4.006, 0.245, 25.426], [-4.523, -4.43, 25.413], [-11.111, -1.322, 25.448], [-12.732, -3.522, 25.442], [-14.37, -5.714, 25.447], [-16.013, -7.902, 25.443], [-1.437, -1.64, 27.59], [-4.176, -1.327, 27.59], [-5.806, -3.521, 27.59], [-7.437, -5.715, 27.59], [-9.068, -7.909, 27.59], [-10.698, -10.104, 27.59], [-5.284, 1.181, 27.59], [-6.914, -1.014, 27.59], [-8.545, -3.208, 27.59], [-10.176, -5.402, 27.59], [-11.806, -7.596, 27.59], [-13.437, -9.79, 27.59], [-8.023, 1.494, 27.59], [-9.653, -0.7, 27.59], [-11.284, -2.894, 27.59], [-12.915, -5.088, 27.59], [-14.545, -7.282, 27.59], [-4.35, -2.894, 29.804], [-7.089, -2.581, 29.804], [-8.719, -4.775, 29.804], [-10.35, -6.969, 29.804], [-11.981, -9.163, 29.804], [-2.719, -0.7, 29.804], [-8.197, -0.073, 29.804], [-9.828, -2.267, 29.804], [-11.458, -4.461, 29.804], [-13.089, -6.656, 29.804], [-14.72, -8.85, 29.804], [-5.458, -0.387, 29.804], [-5.98, -5.088, 29.804], [-7.611, -7.282, 29.804], [-14.197, -4.148, 29.804], [-15.828, -6.342, 29.804], [-6.566, 2.121, 29.804]]}, "run_times": ["search of a film's placings with PET-MAD (196 atoms): 343 s on 16 vCPUs (AMD EPYC).", "r²SCAN+rVV10 relaxation of a slab, 5 runs (68 to 196 atoms): 54 to 818 s each on 16 vCPUs (AMD EPYC, Intel Xeon).", "r²SCAN+rVV10 levels of a slab (196 atoms): 270 s on 16 vCPUs (AMD EPYC)."]}